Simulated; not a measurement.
{"formula": "Na6MgS4", "space_group": "P6_3mc", "property": "point defect", "of": {"defect": "interstitial Mg"}, "method": {"name": "r²SCAN supercell at one k-point, searched from several starting structures in PBEsol, corrected for its size, and set against HSE06's band edges", "program": "VASP 6.6.1, with our DFT code for the band edges and the permittivity, and pydefect 0.10.1 for the correction"}, "notes": ["Charges from +2 to 0 were calculated, in a supercell of 66 atoms whose images lie 11.4 Å apart. There, at one mean-value k-point, away from Γ, VASP relaxed seven defect structures with PBEsol, and then, with r²SCAN, the best at each charge that the defect held. A relaxation stops, often at its first step in the second functional, once it is predicted to gain under 4 meV more in the first or 8 meV in the second, and that gain is counted. One that runs out of steps may have up to 50 meV left. The size correction (after Kumagai and Oba) uses a static permittivity of 7.9.", "Aligned by the mean electrostatic potential, HSE06's valence-band top lies 0.42 eV below r²SCAN's, and its conduction-band bottom 0.04 eV below r²SCAN's, whose gap is 3.18 eV with the supercell's settings. Unless it is said below, a deep level stays put while those edges move, so its depth changes by that edge's shift.", "The remaining notes are on the crystal's structure and ground state.", "The gap in r²SCAN is typically 20 to 30% too narrow, by our tests."], "caution": "Some of these results are doubtful; see the notes after them.", "structure": {"cell": {"a": 9.001, "c": 6.933}, "sites": [["Na", "6c", 0.146, 0.854, 0], ["Na", "6c", 0.467, 0.533, 0.3301], ["Mg", "2b", "1/3", "2/3", 0.713], ["S", "2b", "1/3", "2/3", 0.0632], ["S", "6c", 0.1856, 0.8144, 0.6041]], "relaxed_in": "r²SCAN", "starting_structure": "a guess, made by putting other elements into another crystal's structure, and relaxing or resizing it with learned potentials"}, "values": {"host_band_gap_eV": 3.56, "stable_charges": [2, 0], "further_charges_may_be_stable": true, "transition_levels": [{"charges": "+2/0", "above_valence_band_eV": 3.32, "below_conduction_band_eV": 0.24}], "formation_energy_with_fermi_level_at_valence_band_top_eV": {"+2": -4.29, "+1": -0.88, "0": 2.34}, "formation_energy_with_fermi_level_in_mid_gap_eV": -0.73, "growth_for_these_energies": {"favours_the_defect": "most", "chemical_potentials_from_elements_at_0_K_eV": {"Mg": 0.0}, "in_equilibrium_with": ["elemental Mg"]}, "opposite_growth": {"chemical_potentials_from_elements_at_0_K_eV": {"Mg": -3.26}, "in_equilibrium_with": ["solid Na₂S₂ from the Materials Project", "solid Na₂S from the Materials Project"], "adds_to_formation_energy_eV": 3.26}, "capture_of_a_carrier": {"charge_before": 0, "captures": "hole", "zero_phonon_line_eV": 3.22, "relaxation_energy_eV": 1.07, "mean_phonon_energy_meV": 27, "huang_rhys_factor": 39.6, "classical_barrier_to_nonradiative_capture_eV": 1.09, "emission_peak_if_radiative_eV": 2.16, "emission_width_at_300_K_eV": 0.58}}, "ground_state": {"method": "r²SCAN", "program": "our DFT code", "energy_above_hull_meV_per_atom": 0, "magnetic_order": "none"}, "notes_on_the_results": {"notes": ["The level (+2/0) takes more than one electron at once, but there the charge +1 lies 0.09 eV higher, so near that a negative U isn't shown.", "At a charge of +2, it has 4 S at 2.48 to 2.56 Å and 2 Na at 2.96 to 3.00 Å, and one Na atom has moved 2.0 Å away from it. At a charge of 0, it has 3 S at 2.84 to 3.08 Å and 6 Na at 2.94 to 3.35 Å, and 2 Na atoms have moved 0.9 Å away from it.", "At a charge of 0 the defect can capture a hole from the valence-band top, which frees 3.22 eV. The atoms then move, by 4.2 amu^½ Å in mass-weighted distance, and give 1.07 eV to phonons, so the emission peaks at 2.16 eV. Of that relaxation, 0.30 eV is the correction for the cell's size, mostly for the ions' polarisation beyond it. The motion and its forces are only those within the cell. By the forces that set off that motion, the phonons' mean energy is 27 meV, and so the Huang–Rhys factor is 40. That makes the band 0.40 eV wide at half its height in the cold, and 0.58 eV at 300 K. The two states' parabolas cross 1.1 eV up, which is the classical barrier to capture without light. Any error in HSE06's gap passes into these energies. This capture is at the level (+1/0), 3.22 eV above the valence-band top and 0.34 eV below the conduction-band bottom. That isn't among the levels above, since the state at a charge of +1 misses being stable by 0.09 eV where it comes nearest. In that state, with one unpaired electron and 35% of the atoms' spin on one Mg, it has 3 S at 2.56 to 2.61 Å and 3 Na at 2.93 to 3.09 Å, and 2 Na atoms have moved 0.9 to 1.0 Å away from it. Stiff modes rule the phonons' mean energy, so the Huang–Rhys factor is a lower bound. The hole is taken from its band's edge, though by this method it first traps itself in this crystal, by 0.40 eV, which would lower the zero-phonon line by as much. In our tests in GaN, this method's emission peaks were 0.15 to 0.9 eV too low.", "No run was made at a negative charge, since the search stops where PBEsol shows no level of the defect's own for more electrons, so such a state isn't ruled out.", "With the Fermi level less than 2.15 eV above the valence-band top its energy is below zero, so it would form until it had pushed the Fermi level back.", "Only its likeliest places were calculated, so a lower one may have been missed. At a charge of +2 it has pushed one Na so far that it may have taken that atom's site, and left that atom as the interstitial. The two may then cost less apart. Only the nearest neighbours are listed, so longer bonds may be left out. HSE06 often makes so wide a gap too narrow, by a few tenths of an eV or, in the widest, by over 2 eV, so levels may lie further from one edge or both than is given, and one just inside the true gap may be missed. The edges' error also passes into the formation energies of charged states, and of those with a shallow or localised carrier."], "on_the_method": {"known_error": "This sort of defect wasn't checked systematically, but donors' levels deeper than 0.1 eV were 0.4 eV from measured ones on average, and anion vacancies' 0.6 eV; formation energies were 0.5 eV off for Schottky and Frenkel pairs, nearly all in halides, and a like calculation of neutral oxygen vacancies was 0.8 eV off."}}, "run_times": {"this_property": ["Our DFT code, r²SCAN single point (22 atoms, 36 k-points): 21 s on 4 vCPUs (Intel Xeon).", "Our DFT code, HSE06 single point (22 atoms, 12 k-points): 41 s on 16 vCPUs (Intel Xeon).", "Our DFT code, r²SCAN single point with band energies (22 atoms, 80 k-points, bands at 4 k-points): 26 s on 4 vCPUs (Intel Xeon).", "Our DFT code, r²SCAN DFPT Γ-point phonons, permittivity and Born charges with their ground state (22 atoms, 36 k-points, further k-points of its own for the field's response): 86 s on 16 vCPUs (Intel Xeon).", "pydefect, finite-size charge corrections, 9 runs: 2 to 7 s each on 4 vCPUs, summing to 26 s.", "Its runs, timed or not, include those on the perfect crystal, and any on an element, but not those behind its hull of competing phases."]}}